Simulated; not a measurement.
{"formula": "La2PuO6", "space_group": "Immm", "property": "relaxed structure and formation energy", "method": {"name": "r²SCAN+U (U = 1 eV on Pu)", "program": "dft", "known_error": "On 18 oxides and halides of Np and Pu in our tests, each left out of the fit of its elements' energies, it missed measured formation enthalpies by 0.04 eV per atom on average, but, partly against estimated enthalpies, it put some halides 0.05 to 0.27 too low."}, "notes": ["A learned potential took the relaxation's first steps, and DFT finished it. No distortion of lower symmetry was looked for, except any that an order of spins or orbitals brings, so the crystal may be unstable against one.", "The values with spin–orbit coupling rest on a further run, with no atom moved and the spins started along c. All the others leave it out.", "The hull is built from a list of measured and predicted phases of these elements, in the same method. Most of those were relaxed by a learned potential and then loosely by DFT, which in a few left the potential's cell as it was.", "The energies of the metals with a U, and of O₂, F₂ and Cl₂, each have a shift that is fitted to measured formation enthalpies.", "The density takes Pu's mass number as 244.", "A label such as O1 counts that element's sites, in the structure's order.", "The formation energy is relative to double hcp La, Pu's fitted energy and O₂'s fitted energy.", "The moments on plutonium are the spins alone, without the orbital moment, which opposes the spin and is usually as large or larger. The real moments on plutonium, and their order, may be quite different, or they may vanish.", "Plutonium has no stable isotope, so this crystal is radioactive.", "The formation energy isn't corrected for spin–orbit coupling.", "In our tests on NpO₂ and PuO₂, the gap in r²SCAN+U was 0.9 to 1.4 eV too narrow (against the measured gaps in McCleskey et al., J. Appl. Phys. 113, 013515, 2013).", "With spin–orbit coupling a gap in r²SCAN+U is usually too narrow, so it needn't be nearer the real one than the gap without.", "r²SCAN+U can choose the wrong magnetic order, or give one to a crystal that really has none."], "caution": "Some of these results are doubtful; see the notes after them.", "values": {"formation_energy_eV_per_atom": -3.324, "energy_above_hull_meV_per_atom": 75, "band_gap_eV": 0.71, "gap_is_direct": false, "least_direct_gap_eV": 0.85, "density_g_per_cm3": 8.04, "volume_Å3_per_atom": 14.18, "magnetic_order": "ferromagnetic", "kind_of_order_is_decided_in_this_method": false, "net_moment_μB_per_formula_unit": 2.0, "band_gap_with_spin_orbit_eV": 0.61, "dimensions_of_bonding": 3, "is_polar": false, "nearest_neighbours_Å": {"Pu–O": 2.12, "La–O": 2.41}, "neighbours": {"La": "8 O (2 at 2.41, 4 at 2.50 and 2 at 2.54 Å) [LaO₈ cube]", "Pu": "8 O (4 at 2.12 and 4 at 2.36 Å) [PuO₈ cube]", "O1": "2 Pu at 2.36 Å and 2 La at 2.41 Å", "O2": "1 Pu at 2.12 Å and 3 La (2 at 2.50 and 1 at 2.54 Å)"}, "shortest_distances_of_other_pairs_Å": {"La–La": 3.68, "La–Pu": 3.86}, "lowest_mixture_of_other_formulas": [{"formula": "LaPuO4", "space_group": "R-3m", "share_of_atoms": 0.667, "formation_energy_eV_per_atom": -3.48, "structure_is_by_analogy": true}, {"formula": "La2O2(O2)", "space_group": "C2/m", "share_of_atoms": 0.333, "formation_energy_eV_per_atom": -3.24, "structure_is_by_analogy": true}], "energy_above_that_mixture_meV_per_atom": 75}, "structure": {"cell": {"a": 4.024, "b": 5.566, "c": 11.392}, "sites": [["La", "4i", 0, 0, 0.3386], ["Pu", "2a", 0, 0, 0], ["O", "4h", 0, 0.2788, 0.5], ["O", "8l", 0, 0.2336, 0.1472]], "relaxed_in": "r²SCAN+U (U = 1 eV on Pu)", "before_relaxation": {"source": "a calculated one, made by putting other elements into a structure from the Materials Project or the Crystallography Open Database and relaxing it with the learned potential PET-OMat", "space_group": "Immm", "cell": {"a": 4.031, "b": 5.572, "c": 11.423}, "sites": [["La", "4i", 0, 0, 0.3377], ["Pu", "2a", 0, 0, 0], ["O", "4h", 0, 0.2791, 0.5], ["O", "8l", 0, 0.2346, 0.1482]]}}, "notes_on_the_results": {"notes": ["Another state ties with parallel spins, which are shown by convention.", "Through its 8 O, La shares edges with 7 La and 5 Pu. Through its 8 O, Pu shares edges with 10 La and 2 Pu.", "Another structure of this formula, one built by analogy with a form of La₂MoO₆, in space group C2/c, lies 57 meV per atom below the crystal. That structure has a formation energy of −3.382 eV per atom and 15.2 Å³ per atom, and is listed with 36 atoms in its primitive cell. On its own mesh of k-points, that structure's gap is 1.4 eV in r²SCAN+U (a full calculation may find another magnetic order, and a gap that differs by about 1 eV).", "The relaxed crystal is itself among the listed phases, one built by analogy with a form of La₂UO₆.", "The magnetic order is undecided, since the lowest states are too close to rank with confidence.", "The gap depends on the order: in r²SCAN+U and on the same k-points, another state, with opposed spins and no net moment, has a gap that is 0.23 eV wider.", "Occupations of the f shells' natural orbitals, out of 1 for each spin, with U = 1 eV on Pu: Pu, majority 0.99, 0.98, 0.56, 0.40, 0.28, 0.25, 0.21 and minority 0.28, 0.20, 0.19, 0.15, 0.11, 0.09, 0.05. These 5f orbitals are found without spin–orbit coupling, which would mix them, so the real states are combinations of them.", "The electrons with a U may settle in several states, and this is the lowest that a search found in this cell.", "The band gap is indirect, from a point near k = (0.31, 0.36, 1) to the zone-boundary point k = (0, 0, 1). Both edges of the gap belong to the majority spin. The least direct gap within one spin lies at a point near k = (0.29, 0.34, 1). Here k is in the reciprocal axes of the conventional cell."]}, "run_times": {"relaxation_and_ground_state": ["r²SCAN+U single point, 13 runs: from 10 s (9 atoms, 144 k-points, light settings) to 69 s (9 atoms, 384 k-points, spin-polarised) on 4 vCPUs (Intel Xeon), summing to 7.4 min.", "r²SCAN+U single point, 7 runs (spin-polarised): from 16 s (18 atoms, 96 k-points, light settings) to 1.9 min (36 atoms, 36 k-points, light settings) on 16 vCPUs, summing to 5.9 min.", "r²SCAN+U search for the lowest filling of the orbitals, 2 runs (9 atoms, 32 k-points, spin-polarised, light settings): 13 to 41 s each on 4 vCPUs (Intel Xeon).", "r²SCAN+U relaxation (9 atoms, 144 k-points, spin-polarised, 9 steps): 35 s on 16 vCPUs (Intel Xeon).", "r²SCAN+U single point with band energies, 2 runs (9 atoms, 480 k-points, spin-polarised): 17 s (bands at 163 k-points) and 17 s (bands at 15 k-points) on 16 vCPUs.", "r²SCAN+U single point with band energies (9 atoms, 96 k-points, bands at 18 k-points, spin-polarised): 30 s on 4 vCPUs (Intel Xeon).", "r²SCAN+U+SOC single point with band energies, 2 runs (9 atoms, 96 k-points): 35 s (bands at 18 k-points) and 77 s (with a search for the band edges over many further k-points) on 16 vCPUs (Intel Xeon).", "Together these used 3.0 vCPU-hours."]}}